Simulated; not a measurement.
{"formula": "ZrTi2GaC", "space_group": "P4/mmm", "property": "plasma frequency and Fermi velocity", "method": {"name": "r²SCAN", "program": "The DFT code and BoltzTraP2 26.3.1", "known_error": "In our tests on 28 metals, its plasma frequencies missed the measured ones by 13% in the median and were mostly too high, most of all in the magnets Fe and FeSn, at 1.7 and 2.6 times the measured."}, "notes": ["BoltzTraP2 interpolated the bands from 231 irreducible k-points. The sums over the Fermi surface are at 300 K, without spin–orbit coupling. The plasma frequency is Drude's, unscreened. All electrons are taken to have one mean free path λ, which isn't calculated. Correlations that make electrons heavier are left out.", "These are the figures of the magnetic order that is given, and can change much with that order."], "caution": "The crystal's structure or ground state is in some doubt; see the notes after the results.", "structure": {"cell": {"a": 4.157, "c": 4.532}, "sites": [["Zr", "1a", 0, 0, 0], ["Ti", "2e", 0, 0.5, 0.5], ["Ga", "1c", 0.5, 0.5, 0], ["C", "1b", 0, 0, 0.5]], "relaxed_in": "r²SCAN", "starting_structure": "a calculated one from the Alexandria database"}, "values": {"plasma_frequency_eV": 3.0, "rms_fermi_velocity_1e5_m_per_s": 3.51, "resistivity_times_mean_free_path_1e-16_ohm_m2": 20.0, "lowest_plasma_frequency_eV": 3.0, "highest_plasma_frequency_eV": 3.01, "resistivity_times_mean_free_path_along_best_axis_1e-16_ohm_m2": 19.5, "resistivity_times_mean_free_path_along_worst_axis_1e-16_ohm_m2": 21.2, "spin_polarisation_of_current_percent": -46}, "ground_state": {"method": "r²SCAN", "program": "dft", "energy_above_hull_meV_per_atom": 96, "magnetic_order": "ferromagnetic"}, "notes_on_the_results": {"notes": ["The plasma frequency is 3.00 eV in the ab plane and 3.01 along c, with a root mean square of 3.00.", "The resistivity times λ is 19.5 × 10⁻¹⁶ Ω m² in the ab plane and 21.2 along c, with a harmonic mean of 20.0.", "The mean plasma frequency is 1.55 eV for the majority spin and 2.57 eV for the minority spin, which add in squares. In these sums the two spins have 0.20 and 0.24 states per eV and atom, with root-mean-square velocities of 2.71 and 4.05 × 10⁵ m/s. With one relaxation time, the current's spin polarisation is 46%, in favour of the minority spin.", "The remaining notes are on the crystal's structure and ground state.", "DFT often gives a metal weak moments that the real one lacks, so this one's may not be real."]}, "run_times": {"this_property": ["r²SCAN single point with band energies (5 atoms, 1,152 k-points, bands at 100 k-points, spin-polarised): 12 s on 4 vCPUs (AMD EPYC).", "r²SCAN single point with band energies, 2 runs (5 atoms, 1,152 k-points, spin-polarised): 4 s (bands at 231 k-points) and 14 s (bands at 320 k-points) on 16 vCPUs.", "BoltzTraP2, band interpolation and Boltzmann transport, 2 runs (5 atoms): 4 s (6 bands, 100 irreducible k-points) and 5 s (7 bands, 231 irreducible k-points) on 4 vCPUs (Intel Xeon).", "Together these used 6.2 vCPU-minutes."]}}